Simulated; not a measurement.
{"formula": "Y2Ni3RhAs4", "space_group": "P-4m2", "property": "Bader charges", "method": {"name": "r²SCAN, with Bader's analysis of the density", "program": "our DFT code", "known_error": "In our tests on over 100 crystals, our DFT code's and VASP's mean charges of an element differed by 0.01 e in the median, and by about 0.3 e at most, in perchlorates, where our DFT code's match a calculation with all the electrons."}, "notes": ["Sites are numbered by element in the order of the structure's list, and are given only where an element's atoms differ by 0.05 e or more.", "A Bader charge is not an oxidation state: in a salt it's usually smaller, and in an alloy it also counts how the atoms share the space.", "Our own script averages the atoms' charges, and gives any maximum of the density on a bond between two like atoms of a non-metal or metalloid to those atoms.", "Electrons between the atoms, as in an electride, count as an atom's unless the density has a maximum there."], "values": {"mean_charges_e": {"Y": 1.77, "Ni": -0.19, "Rh": -0.6, "As": -0.59}, "charges_of_unlike_sites_e": {"Ni1": -0.08, "Ni2": -0.25, "As1": -0.53, "As2": -0.54, "As3": -0.65}, "mean_basin_volumes_Å3": {"Y": 15.1, "Ni": 13.2, "Rh": 18.3, "As": 18.8}}, "structure": {"cell": {"a": 4.168, "c": 9.4}, "sites": [["Y", "2g", 0, 0.5, 0.2536], ["Ni", "1a", 0, 0, 0], ["Ni", "2g", 0, 0.5, 0.6171], ["Rh", "1b", 0.5, 0.5, 0], ["As", "1c", 0.5, 0.5, 0.5], ["As", "1d", 0, 0, 0.5], ["As", "2g", 0, 0.5, 0.8623]], "relaxed_in": "r²SCAN", "starting_structure": "a calculated one from the Alexandria database"}, "ground_state": {"method": "r²SCAN", "program": "our DFT code", "energy_above_hull_meV_per_atom": 72, "magnetic_order": "none"}, "run_times": {"this_property": ["Our DFT code, r²SCAN single point with Bader charges (10 atoms, 576 k-points): 50 s on 4 vCPUs (AMD EPYC)."]}}